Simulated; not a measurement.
{"formula": "Rb3Y2NpTe6", "space_group": "C2/m", "property": "orbital make-up of the electronic states", "method": {"name": "r²SCAN+rVV10, with Löwdin's projections of the states", "program": "our DFT code", "known_error": "In our tests on 61 crystals, our DFT code and VASP agreed within 0.05 eV on a centre and 1 point on a share nine times in ten, but another choice of orbitals often changes a share by 10 to 60% of itself, and typically moves a centre by 0.1 eV, or by 0.3 for an early metal's d and 0.7 for a metal's p."}, "notes": ["Our DFT code projects the states on free atoms' orbitals, made orthogonal by Löwdin's method, and our own script averages over energy, so counts and shares are approximate.", "A shell's centre is the mean energy of the middle 80% of its filled states, over all its element's atoms, and its marks are the means around their 10% and 90% points. Its count includes its share of the bonds, so a formally empty shell has one too.", "Energies are from the valence-band top, and states are counted down to −12 eV, or −17 for Rb 4p, Y 4d, Np 6d, Te 5s and Te 5p. A shell may have gaps between its marks, so its centre is a mean and needn't be a level. Weight in a distant band can pull a mark far out, and the centre too.", "In reality the 5f states of Np are much changed by spin–orbit coupling and by correlation, which are left out, so their figures are only a rough guide.", "The shares of the highest filled and the lowest empty state are means over any states that are degenerate with them. Those within 0.3 eV can differ, since a flatter band nearby can outweigh that state.", "The rest of the states lies in shells that aren't named, such as most elements' outer s, or in no orbital, as between the atoms. Most metals' empty p shells aren't projected on, so their neighbours' counts and shares take in part of that weight.", "The d shells of Y and Np are wide enough to take in part of the neighbours' states, so their weight in the filled states can be too high.", "These states are calculated without spin–orbit coupling, which would split Rb 4p and Te 5p.", "The remaining notes are on the crystal's structure and ground state.", "A partly filled 5f shell has several states in r²SCAN, and a calculation can end in one that is up to 0.1 eV per atom above the lowest, with another gap and another ranking of the magnetic orders.", "The ground state's moments on neptunium are the spins alone, without the orbital moments that spin–orbit coupling brings. The real moments on neptunium, and their order, may be quite different, or they may vanish.", "With moments on an open 5f shell, the gap in r²SCAN+rVV10 was typically one to two thirds of HSE06's in our tests, both without spin–orbit coupling, which may narrow them.", "With spin–orbit coupling a gap in r²SCAN+rVV10 is usually too narrow, so it needn't be nearer the real one than the gap without.", "r²SCAN+rVV10 can choose the wrong magnetic order, or give one to a crystal that really has none."], "caution": "The crystal's structure or ground state is in some doubt; see the notes after the results.", "structure": {"cell": {"a": 7.859, "b": 13.571, "c": 8.826, "beta": 107.15}, "sites": [["Rb", "2a", 0, 0, 0], ["Rb", "4g", 0, 0.3352, 0], ["Y", "4h", 0, 0.1667, 0.5], ["Np", "2d", 0, 0.5, 0.5], ["Te", "4i", 0.2277, 0, 0.7028], ["Te", "8j", 0.2383, 0.3305, 0.7039]], "relaxed_in": "r²SCAN+rVV10", "starting_structure": "a calculated one from the Alexandria database"}, "values": {"filled_shells": {"Rb 4p": {"electrons_per_atom": 6.0, "centre_eV": -11.66, "lower_mark_eV": -11.8, "upper_mark_eV": -11.2}, "Y 4d": {"electrons_per_atom": 1.8, "centre_eV": null, "lower_mark_eV": null, "upper_mark_eV": -1.6}, "Np 6d": {"electrons_per_atom": 1.9, "centre_eV": null, "lower_mark_eV": null, "upper_mark_eV": -1.7}, "Np 5f": {"electrons_per_atom": 4.2, "centre_eV": -0.55, "lower_mark_eV": -1.6, "upper_mark_eV": -0.3}, "Te 5s": {"electrons_per_atom": 1.7, "centre_eV": -10.52, "lower_mark_eV": -11.3, "upper_mark_eV": -10.1}, "Te 5p": {"electrons_per_atom": 4.8, "centre_eV": -2.15, "lower_mark_eV": -3.3, "upper_mark_eV": -1.2}}, "shares_within_0.3_eV_of_the_valence_band_top_percent": {"Np 5f": 72, "Te 5p": 23, "Y 4d": 3, "the rest": 1}, "shares_within_0.3_eV_of_the_conduction_band_bottom_percent": {"Y 4d": 46, "Np 6d": 22, "Np 5f": 12, "Te 5p": 6, "the rest": 14}, "shares_of_the_highest_filled_state_percent": {"Np 5f": 52, "Te 5p": 47, "Y 4d": 1, "the rest": 1}, "shares_of_the_lowest_empty_state_percent": {"Y 4d": 49, "Np 6d": 28, "Te 5p": 6, "the rest": 17}, "other_spins_edge_below_the_valence_band_top_eV": 0.64, "other_spins_edge_above_the_conduction_band_bottom_eV": 0.15, "top_and_bottom_have_opposite_spins": false}, "ground_state": {"method": "r²SCAN+rVV10", "program": "our DFT code", "energy_above_hull_meV_per_atom": 2, "magnetic_order": "ferromagnetic", "kind_of_order_is_decided_in_this_method": false}, "notes_on_the_results": {"notes": ["Part of Y 4d lies far down, among the s bands, which pull its lower mark down to −8.9 eV, and can pull its centre too, which comes out at −2.80 eV, so neither is given as a value.", "Part of Np 6d lies far down, among the s bands, which pull its lower mark down to −10.5 eV, and can pull its centre too, which comes out at −3.29 eV, so neither is given as a value.", "The highest energy at which Rb 4p holds most of the states is −11.49 eV, and the next band begins 0.25 eV above that.", "The remaining notes are on the crystal's structure and ground state.", "The magnetic order is undecided, since the lowest states are too close to rank with confidence.", "The gap depends on the order: in r²SCAN+rVV10 and on the same k-points, another state, with opposed spins and no net moment, has a gap that is 0.10 eV wider.", "The magnetic order is in doubt, since the runs that ranked the orders may have filled the orbitals differently."]}, "run_times": {"this_property": ["Our DFT code, r²SCAN+rVV10 single point with density of states (12 atoms, 48 k-points, 567-point k-mesh for the density of states, spin-polarised): 3.9 min on 16 vCPUs (Intel Xeon)."]}}